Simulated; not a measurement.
{"formula": "Rb2LiRhCl6", "space_group": "P-3m1", "property": "refractive index and optical absorption", "method": {"name": "r²SCAN+rVV10 by independent particles, moved to HSE06's gap, without excitons, local fields, phonons or spin–orbit coupling", "program": "dft", "known_error": "In our tests on 54 crystals with direct gaps over 1.2 eV, it missed the refractive index measured below the gap by 3% on average, while Abbe numbers were about a quarter too high, and absorption near the edge was often only half the measured."}, "notes": ["If this gap lies between the filled and the empty d levels of Rh, excitations within that shell can absorb light far below it.", "The onsets share the error of HSE06's gap. In our tests on 13 compounds of Ru, Rh or Os without moments, to which it gave under 2.3 eV, HSE06's gap was always wider than the measured one, by 0.35 eV on average.", "The remaining notes are on the crystal's structure and ground state.", "In our tests on compounds of Rh, Ir, Pd, Pt or Au with oxygen or a halogen, the gap in r²SCAN+rVV10 was typically 30 to 50% narrower than HSE06's, which may itself be too wide."], "structure": {"cell": {"a": 6.888, "c": 5.928}, "sites": [["Rb", "2d", "1/3", "2/3", 0.2634], ["Li", "1a", 0, 0, 0], ["Rh", "1b", 0, 0, 0.5], ["Cl", "6i", 0.1606, 0.8394, 0.7311]], "relaxed_in": "r²SCAN+rVV10", "starting_structure": "a calculated one from the Materials Project"}, "values": {"refractive_index_at_long_wavelengths": 1.83, "electronic_permittivity": 3.35, "refractive_index_at_589_nm": 1.88, "birefringence_at_long_wavelengths": 0.003, "birefringence_at_589_nm": 0.002, "abbe_number": 24, "onset_of_direct_absorption_at_1_per_μm_eV": 3.57, "onset_above_band_gap_eV": 0.24, "onset_of_direct_absorption_at_10_per_μm_eV": 4.73, "direct_absorption_at_589_nm_per_μm": 0, "efficiency_of_an_ideal_solar_cell_0.5_μm_thick_by_direct_absorption_percent": 1.1}, "ground_state": {"method": "r²SCAN+rVV10", "program": "dft", "energy_above_hull_meV_per_atom": 0, "magnetic_order": "none"}, "notes_on_the_results": {"notes": ["Every transition is moved up by 1.35 eV, which makes the least direct gap 3.36 eV, as in HSE06. The band gap in HSE06 is 3.33 eV, and without phonons nothing is absorbed between the two.", "The transition across r²SCAN+rVV10's least direct gap, at L, is forbidden or nearly so: its Kane energy 2|p|²/m is under 0.01 eV. The first transition at that point whose mean Kane energy is 1 eV or more lies 2.18 eV higher.", "The polarisations' onsets lie close together: their spread, from where one reaches 1 per μm to where all do, is 0.01 eV.", "Up to 10 eV, the mean ε₂, smoothed by 0.1 eV, has peaks of 0.35 at 3.9 eV, 4.7 at 5.2 eV and 5.4 at 6.9 eV."]}, "run_times": {"this_property": ["HSE06 single point (10 atoms, 48 k-points): 10 s on 16 vCPUs (AMD EPYC).", "r²SCAN+rVV10 single point with independent-particle optics (10 atoms, 80 k-points, 91 bands, k·p interpolation between the k-points): 28 s on 4 vCPUs (AMD EPYC).", "r²SCAN+rVV10 single point with independent-particle optics (10 atoms, 80 k-points, 1 k-point for the optics, 23 empty bands): 15 s on 4 vCPUs (AMD EPYC).", "Together these used 5.5 vCPU-minutes."]}}